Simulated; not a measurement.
{"formula": "LaPd2As2", "space_group": "I4/mmm", "property": "relaxed structure and ground state", "method": {"name": "r²SCAN+D4", "program": "dft", "in_general": "The crystal is relaxed with density functional theory in a plane-wave PAW code, using r²SCAN+D4, with spin. That is r²SCAN, a meta-GGA functional, with the D4 correction for dispersion forces. DFT starts from a learned potential's guess (PET-MAD or PET-OMat) where that lies near the starting structure, and from the starting structure too where the guess goes far. A few collinear magnetic orders are tried wherever a moment survives, and the relaxation keeps the starting symmetry unless such an order lowers it. All this is at 0 K, for perfectly ordered crystals, without zero-point energy, spin–orbit coupling or a Hubbard U. D4 adds an attraction between pairs of atoms, whose strength goes by their elements, their numbers of neighbours and their estimated charges, and a term for triples. For many elements the pairs' strength can change abruptly with the number of neighbours, which put steps of up to 40 meV per atom in the energies of their measured crystals as we scaled the cells. Such steps turned up with Be, Na, Mg, K, Ca, Cr, Mn, Fe, Co, Ni, Rb, Sr, Tc, Ru, Pd, In, Sn, Cs, Ba, Eu, Re, Os, Tl and Pb, though seldom with some of them. Smaller ones, of up to about 7 meV per atom, also turned up with some of the other elements, most often Mo and W."}, "notes": ["The dispersion term of r²SCAN+D4 can change abruptly with an atom's number of neighbours. As we scaled measured crystals' cells, this put steps of up to 23 meV per atom in the energies of some with Pd. We didn't check this crystal or its elements' references for such a step. One could make its cell and energy wrong."], "structure": {"cell": {"a": 4.317, "c": 10.399}, "sites": [["La", "2a", 0, 0, 0], ["Pd", "4d", 0, 0.5, 0.25], ["As", "4e", 0, 0, 0.3798]], "relaxed_in": "r²SCAN+D4", "starting_structure": "a calculated one from the Materials Project", "before_relaxation": {"space_group": "I4/mmm", "cell": {"a": 4.33, "c": 10.443}, "sites": [["La", "2a", 0, 0, 0], ["Pd", "4d", 0, 0.5, 0.25], ["As", "4e", 0, 0, 0.3796]]}}, "values": {"volume_Å3_per_atom": 19.38, "density_g_per_cm3": 8.59, "formation_energy_eV_per_atom": -1.004, "band_gap_eV": 0.0, "magnetic_order": "none"}, "notes_on_the_results": {"notes": ["Relaxed LaPd₂As₂: space group I4/mmm, 5 atoms in the primitive cell, 19.38 Å³ per atom, 8.59 g/cm³", "Neighbours: La has 8 As at 3.30 Å and 8 Pd at 3.38 Å [2 more As at 3.95 Å]. Pd has 4 As at 2.55 Å, 4 Pd at 3.05 Å and 4 La at 3.38 Å [PdAs₄ tetrahedron, angles 106 to 116°]. As has 1 As at 2.50 Å, 4 Pd at 2.55 Å and 4 La at 3.30 Å.", "Formation energy: −1.004 eV per atom, from double hcp La (space group P6_3/mmc), fcc Pd (space group Fm-3m, ferromagnetic in r²SCAN+D4, unlike the real metal; the moments lower it by about 10 meV per atom) and grey As (space group R-3m).", "Magnetism: no moments. No lower state came from starting with parallel spins.", "Band gap (r²SCAN+D4): none, so it is a metal. The density of states at the Fermi level, averaged over about 0.1 eV, is 0.30 per eV per atom."]}, "run_times": {"this_calculation": ["r²SCAN+D4 single point, 5 runs (5 atoms): from 6 s (400 k-points, light settings) to 24 s (128 k-points, spin-polarised) on 4 vCPUs (Intel Xeon), summing to 59 s.", "r²SCAN+D4 relaxation, 2 runs (5 atoms): 16 s (400 k-points, 5 steps) and 17 s (864 k-points, 4 steps) on 4 vCPUs (Intel Xeon).", "r²SCAN+D4 single point with band energies (5 atoms, 512 k-points, bands at 199 k-points): 14 s on 4 vCPUs (Intel Xeon).", "Together these used 7.1 vCPU-minutes."]}}